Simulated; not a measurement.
{"material": "amorphous SiO₂/largely crystalline HfO₂ with an oxide layer of Ga, at 3.6×10¹⁴ cations/cm²", "family": "thinner and thicker dipole layers between amorphous silica and largely crystalline hafnia", "design": {"dopant": "Ga", "codopant": null, "share": 50, "cations": 4}, "added_cations_1e14_per_cm2": {"Ga": 3.63}, "method": "Learned potentials made this structure. NEP89 quenched the two films, and PET-MAD relaxed them, and then, with every mass set to 25 u, melted the middle of the stack at 5000 K, held it at 3200 K for 4.5 ps, cooled it to 1400 K in 9 ps and then to 100 K, and relaxed it. r²SCAN at 500 eV (PAW, Γ point, dipole correction) then relaxed it for up to 12 steps, towards 0.12 eV/Å. Atoms tagged 0 stayed where the potentials put them, and those tagged 2 moved as one body. The undoped stacks' and crystalline oxides' values were calculated beforehand in the DFT code, with the same PAW files. A threshold shift is the vacuum step of a blank, which is the same stack with a layer of HfO₂, less this stack's. The blank's layer has as many cations as this one. What HSE06 adds to the blank is taken from a blank with eight. No cell was tested for whether bonds still join the silica to the hafnia.", "check_against_measurements": "At this dose the method failed its check. With La, Al and Y, mean shifts from the blank were 0.165 V off, where predicting no shift gives 0.166, though the three came out in the measured order. From the stack with no layer, which wasn't the check's zero, they were 0.05 V off. The measured values were interpolated or scaled from other doses, and the other elements and quantities are unchecked at this one. No measured shift was compared for Ga.", "limits": "There is no silicon channel, gate metal or fixed charge, and the layer was put at the interface by hand. The potentials have no explicit long-range electrostatics. PET-MAD's energies favour large dipoles more than r²SCAN's do, so it probably exaggerates differences between layers. The slab's free faces can set its gap. The melt's height is fixed by an assumed volume for each oxide, which the added thickness mostly repeats.", "note": "This is one small glass. Its step scatters from glass to glass by 0.6 to 1.2 V, depending on the layer, so only the mean of many is a prediction. A state's shares are as the DFT code divides it among the atoms, and another division would give other shares.", "zero_of_the_shifts": "The blank only adds HfO₂ to HfO₂, which should shift nothing, yet its vacuum step lies 0.21 ± 0.05 V from that of the stack with no layer, for an unknown cause. So the zero of these shifts is unsure by about that much, and those from the blank were mostly more negative than the measured ones.", "threshold_shift_of_all_cells_V": {"mean": 0.1, "standard_error": 0.074, "cells": 126, "mean_from_the_stack_with_no_layer": 0.311}, "r2SCAN": {"vacuum_step_hafnia_less_silica_eV": -2.322, "slab_gap_eV": 3.332, "highest_filled_state_shares": {"O": 0.94, "Si": 0.04, "Hf": 0.02, "Ga": 0.0}, "lowest_empty_state_shares": {"O": 0.4, "Si": 0.0, "Hf": 0.59, "Ga": 0.01}, "threshold_shift_V": 1.134, "largest_force_left_eV_per_angstrom": 0.243, "dopants": {"Ga": {"effective_coordination_number": 4.38, "oxygen_bond_angstrom": 1.899, "share_of_its_oxygens_on_Si": 0.5, "share_of_its_oxygens_on_Hf": 0.79}}, "Si_O_Si_bridges": 39, "oxygens_on_one_Si": 19, "O_O_bonds": 0}, "structure_from_the_learned_potentials": {"cell_angstrom": [10.5, 10.5, 28.0], "elements": "O O O O O O Si O O O O O Si Si O O Si O O Si O O Si Si O O O Si O Si Si O O O O O Si O O O Si O O Si Si Si O Si Si Si Si Si O O Si Si O O O O O Si O O Si O O O O O O O Hf O Hf Hf O Hf Hf Hf O Hf O O O O O O O Hf Hf O Hf Hf O O O O Hf O O O Hf O O O O Hf O O O O O Hf O O O Hf Hf Hf O Hf O O O Hf Hf O O O O O O O O O O Hf Hf O O O Hf O Ga Ga Ga O O O Ga O O O", "tags": "1101110100001111010000111111010101100110101000101111100111111001100000012111212122221221212121112122112121121112211121111222212211221222212111221111111111", "positions_angstrom": [[7.116, 0.934, 11.54], [2.428, 0.302, 12.637], [5.738, 10.232, 6.506], [5.35, 4.995, 13.139], [1.484, 4.597, 14.475], [4.261, 0.773, 10.995], [6.43, 6.566, 7.734], [0.753, 6.086, 12.369], [1.25, 0.537, 7.619], [0.655, 1.933, 5.499], [3.642, 8.702, 6.944], [6.142, 5.999, 9.256], [5.056, 3.995, 11.86], [4.871, 6.384, 10.205], [10.054, 1.323, 9.265], [5.157, 7.467, 14.308], [0.728, 7.141, 8.135], [2.279, 1.958, 9.6], [9.621, 7.134, 5.589], [8.644, 1.46, 8.474], [10.139, 5.967, 7.893], [3.02, 0.403, 5.826], [4.865, 5.068, 17.219], [9.834, 1.561, 12.598], [7.324, 8.809, 13.019], [0.841, 10.064, 15.49], [9.225, 7.49, 11.726], [1.721, 6.074, 13.683], [0.461, 9.756, 5.394], [4.772, 6.515, 13.066], [0.999, 1.764, 8.656], [4.322, 4.925, 10.7], [2.16, 6.698, 7.483], [0.721, 7.215, 9.807], [8.973, 2.659, 11.791], [4.944, 6.432, 7.02], [1.363, 0.512, 6.003], [7.744, 2.425, 9.4], [1.526, 7.204, 14.787], [7.773, 0.113, 8.247], [3.276, 0.64, 9.771], [8.379, 9.39, 6.077], [4.047, 6.428, 16.971], [7.14, 9.61, 7.134], [4.124, 10.233, 6.884], [3.674, 7.267, 7.655], [6.514, 3.563, 11.331], [10.28, 2.947, 6.484], [0.315, 7.325, 11.381], [8.381, 7.638, 13.11], [1.455, 10.121, 11.586], [7.542, 2.386, 11.006], [8.589, 1.36, 16.14], [0.056, 8.493, 7.54], [9.87, 8.713, 6.087], [3.854, 1.148, 12.649], [0.176, 0.622, 11.618], [1.019, 8.634, 12.031], [6.452, 5.066, 16.787], [10.465, 7.916, 17.207], [9.079, 0.513, 13.64], [9.252, 5.818, 6.536], [8.962, 2.128, 7.022], [5.152, 7.17, 11.61], [7.544, 2.476, 15.478], [9.746, 4.379, 5.893], [3.961, 7.389, 9.25], [6.796, 8.162, 7.798], [7.65, 5.815, 6.942], [4.055, 0.388, 8.377], [0.745, 3.134, 7.799], [2.145, 9.987, 10.119], [5.195, 6.719, 21.076], [8.963, 4.226, 18.345], [5.316, 8.711, 15.814], [6.866, 0.215, 13.339], [5.194, 2.835, 22.55], [7.01, 7.909, 18.494], [3.445, 4.131, 22.18], [10.464, 2.532, 18.327], [1.695, 2.836, 22.552], [6.946, 9.382, 22.177], [10.445, 0.352, 20.791], [6.945, 2.881, 20.595], [0.144, 2.38, 13.806], [5.197, 8.087, 22.547], [5.195, 0.027, 22.602], [3.877, 3.85, 16.629], [3.443, 2.88, 20.595], [10.425, 5.838, 18.046], [3.445, 9.381, 22.177], [4.931, 0.122, 13.357], [6.943, 4.131, 22.18], [7.914, 6.01, 15.484], [5.712, 9.396, 17.939], [1.697, 6.745, 18.924], [3.445, 0.353, 20.788], [4.139, 2.777, 12.277], [8.693, 6.717, 21.077], [10.448, 8.132, 20.591], [1.947, 9.403, 18.558], [8.37, 1.781, 18.884], [10.445, 9.379, 22.178], [1.787, 1.908, 19.076], [3.446, 5.604, 20.79], [7.714, 6.206, 13.57], [5.299, 1.576, 18.88], [1.694, 6.717, 21.075], [9.179, 7.827, 14.576], [1.062, 4.23, 18.056], [9.847, 5.597, 16.089], [8.695, 8.086, 22.548], [8.694, 0.028, 22.606], [7.123, 3.522, 18.583], [0.073, 0.506, 17.819], [0.494, 2.561, 16.188], [10.446, 2.879, 20.598], [6.982, 0.46, 17.598], [10.372, 9.257, 18.664], [3.627, 2.622, 18.461], [6.644, 2.495, 16.882], [5.196, 1.468, 21.077], [3.446, 8.13, 20.593], [1.695, 5.277, 22.603], [5.194, 5.277, 22.604], [2.51, 2.921, 15.412], [1.695, 1.467, 21.079], [8.696, 2.836, 22.552], [3.188, 6.216, 13.111], [6.767, 2.094, 14.186], [8.691, 5.277, 22.606], [6.944, 5.603, 20.79], [5.228, 7.059, 19.042], [6.948, 8.132, 20.592], [1.694, 8.086, 22.546], [6.947, 0.355, 20.789], [1.696, 0.027, 22.605], [3.338, 7.807, 18.381], [10.444, 4.131, 22.181], [3.456, 8.99, 16.592], [5.062, 4.284, 18.687], [8.736, 6.83, 18.955], [8.697, 1.469, 21.08], [10.443, 5.604, 20.792], [10.151, 0.964, 15.201], [0.251, 8.27, 15.38], [2.117, 10.334, 16.921], [8.287, 9.563, 18.374], [8.374, 3.867, 15.196], [6.496, 10.292, 15.693], [10.27, 3.946, 15.05], [6.967, 7.559, 16.469], [2.953, 1.473, 16.879], [3.294, 1.817, 14.211]]}, "structure_after_r2SCAN": {"cell_angstrom": [10.5, 10.5, 28.0], "elements": "O O O O O O Si O O O O O Si Si O O Si O O Si O O Si Si O O O Si O Si Si O O O O O Si O O O Si O O Si Si Si O Si Si Si Si Si O O Si Si O O O O O Si O O Si O O O O O O O Hf O Hf Hf O Hf Hf Hf O Hf O O O O O O O Hf Hf O Hf Hf O O O O Hf O O O Hf O O O O Hf O O O O O Hf O O O Hf Hf Hf O Hf O O O Hf Hf O O O O O O O O O O Hf Hf O O O Hf O Ga Ga Ga O O O Ga O O O", "tags": "1101110100001111010000111111010101100110101000101111100111111001100000012111212122221221212121112122112121121112211121111222212211221222212111221111111111", "positions_angstrom": [[7.121, 1.253, 11.403], [2.796, -0.134, 12.696], [5.738, 10.232, 6.506], [5.259, 5.175, 13.214], [1.651, 5.0, 14.282], [4.246, 0.921, 11.024], [6.43, 6.566, 7.734], [0.657, 6.384, 12.336], [1.25, 0.537, 7.619], [0.655, 1.933, 5.499], [3.642, 8.702, 6.944], [6.142, 5.999, 9.256], [5.209, 4.114, 11.94], [4.894, 6.401, 10.194], [10.052, 1.3, 9.29], [5.141, 7.736, 14.176], [0.728, 7.141, 8.135], [2.309, 2.005, 9.55], [9.621, 7.134, 5.589], [8.644, 1.46, 8.474], [10.139, 5.967, 7.893], [3.02, 0.403, 5.826], [4.914, 5.502, 16.937], [10.037, 1.918, 12.457], [7.306, 9.199, 12.909], [0.962, 10.484, 15.171], [9.072, 7.685, 11.47], [1.789, 6.474, 13.505], [0.461, 9.756, 5.394], [4.803, 6.736, 12.971], [0.999, 1.764, 8.656], [4.362, 4.959, 10.782], [2.16, 6.698, 7.483], [0.737, 7.31, 9.781], [9.138, 2.857, 11.524], [4.944, 6.432, 7.02], [1.363, 0.512, 6.003], [7.771, 2.574, 9.27], [1.645, 7.624, 14.594], [7.773, 0.113, 8.247], [3.298, 0.703, 9.76], [8.379, 9.39, 6.077], [3.95, 6.758, 16.768], [7.14, 9.61, 7.134], [4.124, 10.233, 6.884], [3.674, 7.267, 7.655], [6.693, 3.902, 11.305], [10.28, 2.947, 6.484], [0.188, 7.545, 11.277], [8.309, 7.968, 12.875], [1.606, 10.216, 11.657], [7.637, 2.68, 10.87], [8.788, 2.006, 15.928], [0.056, 8.493, 7.54], [9.87, 8.713, 6.087], [3.925, 1.154, 12.686], [0.678, 1.06, 11.742], [0.733, 8.911, 11.964], [6.523, 5.593, 16.579], [10.482, 8.427, 16.873], [9.236, 0.851, 13.452], [9.252, 5.818, 6.536], [8.962, 2.128, 7.022], [5.328, 7.248, 11.517], [7.688, 3.019, 15.233], [9.746, 4.379, 5.893], [3.961, 7.389, 9.25], [6.796, 8.162, 7.798], [7.65, 5.815, 6.942], [4.055, 0.388, 8.377], [0.745, 3.134, 7.799], [2.202, 10.048, 10.152], [5.273, 7.244, 20.748], [9.04, 4.737, 18.04], [5.426, 9.357, 15.256], [7.103, 0.658, 13.234], [5.272, 3.36, 22.221], [7.073, 8.442, 18.118], [3.523, 4.656, 21.851], [10.549, 3.04, 18.03], [1.773, 3.361, 22.223], [7.024, 9.907, 21.849], [10.523, 0.877, 20.463], [7.023, 3.406, 20.267], [0.128, 2.868, 13.663], [5.275, 8.612, 22.219], [5.273, 0.552, 22.273], [4.04, 4.232, 16.278], [3.521, 3.405, 20.266], [10.516, 6.342, 17.786], [3.523, 9.906, 21.849], [5.072, 0.32, 13.644], [7.021, 4.656, 21.851], [8.014, 6.502, 15.286], [5.812, 9.956, 17.584], [1.748, 7.298, 18.622], [3.523, 0.878, 20.459], [4.592, 2.758, 12.481], [8.771, 7.242, 20.749], [10.526, 8.657, 20.262], [2.053, 9.891, 18.144], [8.458, 2.305, 18.599], [10.523, 9.904, 21.85], [1.872, 2.362, 18.735], [3.524, 6.129, 20.462], [7.59, 6.599, 13.412], [5.384, 2.072, 18.582], [1.772, 7.242, 20.747], [9.264, 8.141, 14.245], [1.151, 4.742, 17.856], [10.013, 6.063, 15.829], [8.773, 8.611, 22.22], [8.772, 0.553, 22.278], [7.198, 4.051, 18.278], [0.111, 1.01, 17.453], [0.732, 3.074, 15.962], [10.524, 3.404, 20.269], [7.123, 0.966, 17.345], [10.476, 9.771, 18.319], [3.714, 3.079, 18.138], [6.735, 3.002, 16.587], [5.274, 1.993, 20.748], [3.524, 8.656, 20.264], [1.773, 5.802, 22.274], [5.272, 5.802, 22.276], [2.652, 3.303, 15.067], [1.773, 1.992, 20.75], [8.774, 3.362, 22.224], [3.198, 6.612, 12.801], [6.976, 2.568, 13.923], [8.769, 5.802, 22.277], [7.022, 6.128, 20.461], [5.312, 7.579, 18.702], [7.026, 8.657, 20.263], [1.772, 8.611, 22.218], [7.025, 0.88, 20.461], [1.774, 0.552, 22.276], [3.443, 8.274, 18.02], [10.522, 4.656, 21.853], [3.646, 9.43, 16.211], [5.108, 4.742, 18.407], [8.786, 7.329, 18.629], [8.775, 1.994, 20.752], [10.521, 6.129, 20.463], [10.309, 1.43, 15.091], [0.314, 8.7, 15.05], [2.317, 10.744, 16.506], [8.392, 10.064, 18.131], [8.478, 4.413, 14.963], [6.917, 10.773, 15.454], [10.394, 4.434, 14.846], [7.043, 8.096, 16.116], [3.14, 1.889, 16.532], [2.892, 1.939, 13.83]]}, "run_times": ["melt and quench of 2 cells with the learned potential PET-MAD, 64 runs (154 atoms): 1,950 to 4,652 s each on 4 vCPUs (AMD EPYC, Intel Xeon).", "r²SCAN relaxation, 128 runs (154 atoms): 86 to 663 s each on 16 vCPUs (AMD EPYC, Intel Xeon).", "HSE06 single point, 4 runs (154 atoms): 330 to 685 s each on 16 vCPUs (AMD EPYC, Intel Xeon)."]}